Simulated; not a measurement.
{"material": "amorphous Ta₉₀Lu₁₀ oxide", "family": "amorphous high-κ oxides", "design": {"base": "Ta", "second": "Lu", "second_percent": 10, "third": null, "third_percent": 0, "fourth": null, "fourth_percent": 0, "nitrogen": 0}, "nominal_atomic_percent": {"Lu": 2.94, "O": 70.59, "Ta": 26.47}, "method": "One cell of this glass, which learned potentials quenched from the melt and DFT then relaxed. One cell's values scatter about the glass's. Springs kept the hot anions from pairing. So fast a quench leaves more disorder than a real glass has, and the composition may really crystallise or unmix. VASP then calculated the cells in r²SCAN+rVV10 at one k-point, without spin. A cell counts as relaxed if no force is over 0.15 eV/Å. A learned potential proposes how the ions follow a strain or a field, and directions in which it slides are pinned. That can leave one cell's modulus a fifth too high. The moduli are Voigt's averages, an upper bound. Neighbours are counted within 1.32 times the cation's usual distance to its three nearest anions, and their means are over the cations. The mean bond length averages each kind of bond's median. The formation energy is from the elements' crystals and molecules, whose runs had their own cutoff and k-meshes, with no correction. The electrons' responses are plain r²SCAN's. The spectrum is of independent electrons on a finer mesh, with the empty bands raised by HSE06's shift. Tauc's line is fitted where α is 30,000 to 200,000 per cm, and no gap is given where it ends well below the cells' lowest transitions. The index is at 633 nm, from ε∞ in a finite field, with that spectrum's dispersion.", "check_against_measurements": {"summary": "Against measurements on dense films and bulk glasses of oxides and oxynitrides, this method's mean error, and its root-mean-square error in a change, were: density 1% low and 5% (45 cases); Young's modulus 18% low and 21% (29 cases); index 1% high and 3% (34 cases); dielectric constant κ 3% low and 37% (76 cases); Tauc gap 13% low and 23% (31 cases, and 1 with no value). Over amorphous materials of all sorts, they were 1% high and 2% for 50 bond lengths, and 1% high and 13% for 53 coordination numbers. No formation energy or thermal conductivity was compared.", "properties": {"density": {"bar": "met", "least_change_taken_as_resolved": "12%"}, "Young's modulus": {"bar": "missed, with an error in a change of 21% (23% among films), against a bar of 11% and 64% for predicting no change", "least_change_taken_as_resolved": "26%"}, "refractive index": {"bar": "missed, with an error in a change of 4.1% among films, against a bar of 3.5% and 19% for predicting no change", "least_change_taken_as_resolved": "7%"}, "dielectric constant κ": {"bar": "missed, with an error in a change of 37% (45% among films), against a bar of 15% and 90% for predicting no change", "least_change_taken_as_resolved": "57%"}, "Tauc gap": {"bar": "missed, with an error in a change of 23%, against a bar of 9% and 39% for predicting no change", "least_change_taken_as_resolved": "26%"}, "mean bond length": {"bar": "missed, with an error in a change of 2.7% among films, against a bar of 2% and 22% for predicting no change", "least_change_taken_as_resolved": "4%"}, "mean coordination number": {"bar": "missed, with an error in a change of 13% (15% among films), against a bar of 10% and 69% for predicting no change", "least_change_taken_as_resolved": "17%"}}}, "atoms_in_the_cell": {"Lu": 3, "O": 72, "Ta": 27}, "density_g_per_cm3": 7.852, "youngs_modulus_gpa": 92.277, "mean_coordination": 5.8, "mean_bond_length_angstrom": 2.0, "formation_energy_ev_per_atom": -3.095, "static_dielectric_constant": 21.221, "refractive_index": 2.126, "tauc_gap_ev": 4.642, "bulk_modulus_gpa": 61.652, "shear_modulus_gpa": 36.895, "electronic_dielectric_constant": 4.332, "hse06_gap_between_levels_at_gamma_ev": 4.819, "failures": [], "structure_from_the_learned_potential": {"cubic_cell_side_angstrom": 11.346, "positions_angstrom": {"Lu": [[5.549, 3.939, 11.073], [2.21, 7.922, 1.289], [1.003, 10.368, 5.922]], "O": [[4.874, 1.616, 2.054], [2.381, 2.395, 6.08], [10.712, 9.29, 1.653], [5.526, 8.498, 9.583], [8.231, 0.348, 8.072], [1.483, 9.549, 8.551], [0.071, 4.285, 9.076], [9.963, 9.851, 9.569], [10.767, 6.043, 4.98], [3.724, 8.463, 7.641], [9.878, 7.127, 10.646], [10.92, 1.751, 7.851], [0.809, 9.018, 11.04], [0.284, 6.981, 8.685], [7.058, 2.438, 10.452], [2.325, 6.202, 4.328], [0.603, 3.182, 3.423], [8.228, 7.05, 5.454], [7.606, 2.637, 7.787], [8.986, 0.987, 5.498], [3.702, 10.606, 9.231], [8.534, 9.683, 0.441], [4.898, 0.979, 7.577], [8.609, 1.27, 0.79], [8.951, 4.613, 10.17], [1.856, 10.298, 2.135], [10.107, 2.226, 10.235], [0.309, 9.228, 4.257], [8.216, 9.73, 5.789], [5.01, 2.6, 5.68], [5.888, 8.345, 4.686], [3.559, 11.274, 0.188], [9.667, 3.555, 6.069], [4.499, 10.123, 2.743], [1.091, 0.546, 10.096], [2.173, 1.705, 2.168], [4.268, 4.472, 7.105], [2.984, 6.483, 8.853], [0.862, 0.521, 4.337], [6.181, 0.295, 5.06], [5.834, 6.793, 7.15], [4.999, 4.765, 1.727], [8.13, 8.364, 7.912], [1.377, 8.006, 6.196], [10.561, 10.21, 6.936], [9.428, 10.992, 3.197], [3.229, 3.718, 3.729], [3.059, 10.675, 6.188], [4.969, 2.79, 9.175], [8.406, 4.97, 3.737], [3.323, 8.896, 11.044], [2.452, 5.725, 1.426], [5.219, 5.683, 4.19], [6.17, 11.175, 0.682], [3.964, 7.485, 2.6], [6.273, 3.478, 3.851], [5.996, 9.717, 7.0], [7.39, 4.195, 1.045], [1.133, 2.988, 11.276], [6.784, 6.892, 2.403], [11.166, 0.806, 1.623], [5.741, 8.743, 0.822], [9.395, 5.743, 7.538], [3.639, 0.966, 4.069], [5.461, 5.653, 9.934], [7.24, 1.063, 3.031], [0.621, 7.268, 2.566], [7.202, 9.824, 3.007], [10.1, 3.509, 1.34], [2.322, 2.568, 8.634], [7.212, 4.683, 6.143], [6.171, 11.132, 9.607]], "Ta": [[2.069, 2.189, 4.225], [5.642, 8.494, 2.763], [4.854, 6.961, 8.778], [3.457, 0.206, 2.086], [7.916, 11.067, 4.501], [9.245, 2.013, 7.025], [3.79, 2.641, 7.446], [5.105, 9.938, 10.856], [6.457, 1.495, 8.884], [1.82, 7.771, 7.996], [10.153, 8.872, 11.167], [0.573, 2.431, 9.479], [0.391, 2.551, 1.615], [2.042, 10.315, 10.264], [6.82, 5.051, 2.639], [5.516, 4.464, 5.598], [5.542, 1.679, 3.846], [9.054, 5.329, 5.52], [8.839, 3.043, 11.333], [0.749, 7.201, 4.366], [11.324, 10.585, 2.834], [9.053, 9.986, 7.91], [10.177, 5.696, 9.177], [7.797, 11.112, 1.484], [6.937, 8.148, 6.264], [4.324, 10.33, 7.433], [3.503, 5.448, 2.882]]}}, "structure_relaxed_by_dft": {"cubic_cell_side_angstrom": 11.154, "positions_angstrom": {"Lu": [[5.307, 3.455, 11.145], [2.212, 7.126, 0.611], [0.885, 10.436, 5.924]], "O": [[4.872, 1.855, 1.922], [2.369, 2.163, 6.095], [10.623, 9.442, 1.429], [5.303, 8.079, 9.492], [8.145, 0.264, 7.882], [1.403, 9.61, 8.409], [11.129, 4.144, 8.801], [9.754, 9.532, 9.35], [10.587, 6.197, 4.677], [3.57, 8.057, 7.434], [9.743, 6.824, 10.599], [10.919, 1.445, 7.581], [0.869, 8.625, 10.716], [0.17, 6.881, 8.53], [6.965, 2.194, 10.303], [2.36, 6.303, 4.311], [0.708, 3.458, 3.599], [7.974, 6.885, 5.185], [7.539, 2.538, 7.649], [8.997, 0.878, 5.385], [3.621, 10.185, 9.171], [8.353, 9.424, 0.411], [4.787, 0.793, 7.512], [8.619, 1.262, 0.852], [8.616, 4.484, 9.854], [1.734, 10.664, 1.507], [9.807, 2.144, 9.864], [0.5, 9.351, 4.014], [7.954, 9.469, 5.68], [5.033, 2.638, 5.801], [5.569, 8.238, 4.59], [3.688, 0.192, 0.026], [9.65, 3.48, 5.928], [4.282, 9.997, 2.575], [0.961, 0.521, 10.11], [2.271, 2.034, 2.185], [4.079, 4.463, 7.211], [2.716, 6.703, 9.326], [0.861, 0.686, 4.224], [6.133, 0.395, 5.116], [5.618, 6.421, 6.96], [4.875, 4.694, 1.785], [7.842, 8.001, 7.777], [1.233, 8.02, 6.088], [10.287, 9.621, 6.715], [9.263, 10.83, 3.06], [3.407, 3.735, 4.064], [2.993, 10.379, 5.99], [4.918, 2.591, 9.079], [8.399, 4.806, 3.55], [3.331, 8.875, 0.08], [2.116, 4.965, 1.643], [5.181, 5.682, 4.174], [6.094, 11.047, 0.675], [3.847, 7.176, 2.24], [6.195, 3.517, 3.895], [5.836, 9.438, 6.93], [7.213, 4.016, 1.044], [1.176, 3.047, 10.997], [6.7, 6.832, 2.412], [11.012, 1.377, 1.845], [5.827, 8.551, 0.799], [9.254, 5.707, 7.264], [3.663, 1.011, 3.957], [5.046, 5.266, 9.94], [7.091, 1.076, 3.0], [0.866, 7.307, 2.294], [7.016, 9.67, 2.977], [10.028, 3.773, 1.121], [2.278, 2.44, 8.576], [7.206, 4.555, 6.019], [6.202, 10.693, 9.376]], "Ta": [[2.056, 2.265, 4.249], [5.402, 8.353, 2.671], [4.579, 6.574, 8.735], [3.46, 0.441, 1.924], [7.758, 10.861, 4.435], [9.216, 1.934, 6.894], [3.771, 2.564, 7.445], [5.098, 9.741, 10.699], [6.445, 1.317, 8.684], [1.644, 7.833, 7.914], [9.997, 8.626, 10.953], [0.525, 2.302, 9.348], [0.582, 3.099, 1.664], [2.033, 10.182, 10.378], [6.724, 5.003, 2.631], [5.435, 4.556, 5.684], [5.482, 1.762, 3.865], [9.008, 5.251, 5.325], [8.675, 3.011, 11.127], [0.809, 7.351, 4.138], [0.036, 10.75, 2.627], [8.786, 9.618, 7.698], [9.924, 5.559, 8.958], [7.751, 10.888, 1.459], [6.678, 7.849, 6.118], [4.157, 10.008, 7.323], [3.413, 5.317, 2.968]]}}, "run_times": ["melt and quench on the learned potential PET-MAD-S 1.6 (with VASP's single points, to correct its pressure), 6 runs (102 atoms): 4,783 to 5,359 s each on 4 vCPUs (Intel Xeon).", "r²SCAN+rVV10 relaxation in VASP, 6 runs (102 atoms): 1,068 to 5,495 s each on 16 vCPUs (AMD EPYC).", "r²SCAN response to a field in VASP, 4 runs (102 atoms): 2,203 to 3,880 s each on 16 vCPUs (AMD EPYC, Intel Xeon).", "r²SCAN+rVV10 force constants in VASP, 4 runs (102 atoms): 693 to 1,067 s each on 16 vCPUs (AMD EPYC).", "r²SCAN+rVV10 elastic constants in VASP, 6 runs (102 atoms): 1,336 to 2,113 s each on 16 vCPUs (AMD EPYC, Intel Xeon).", "HSE06 levels in VASP, 4 runs (102 atoms): 362 to 565 s each on 16 vCPUs (AMD EPYC, Intel Xeon).", "r²SCAN optical spectrum in VASP, 4 runs (102 atoms): 1,064 to 1,541 s each on 16 vCPUs (AMD EPYC)."]}